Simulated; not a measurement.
{"formula": "La2W2Si2C", "space_group": "C2/m", "property": "surface energy and work function", "of": {"face": "(1 0 0)", "terminations": ["half a plane of La, with C at 0.71 Å beneath it as cut", "half a plane of La, with Si at 0.55 Å beneath it as cut"]}, "method": {"name": "r²SCAN on a slab", "program": "dft", "known_error": "In our r²SCAN tests, work functions were 0.2 eV too low on average and up to 0.7 (37 faces of 16 crystals), and five elements' mean surface energies within 21% of measurement; compounds' are untested."}, "notes": ["The surface stress is rough: in our test on one face of a metal, it went from 0.8 to 1.9 N/m with the mesh and the thickness.", "The cut leaves half of one plane on each side, and a face that ends in a whole plane can have very different values.", "The cut breaks 20.0 La–W (3.40 to 3.76 Å), 15.0 La–Si (3.15 to 3.20 Å), 5.0 La–La (3.76 to 3.80 Å), 3.3 La–C (2.76 Å) and 3.3 W–C (2.04 Å) bonds per nm², for the two new faces together.", "The slab's two sides differ, so its energy and stress are their means, and any pair of numbers is in the order of the terminations.", "The slab is bare and stoichiometric. A learned potential (PET-OMat) chose its cut and starting positions, from which r²SCAN relaxed it, with its middle held. A reconstruction may have been missed, and no other thickness was tried.", "The values leave out spin–orbit coupling."], "values": {"mean_surface_energy_J_per_m2": 1.85, "work_function_eV": [2.28, 3.63], "mean_tensile_surface_stress_averaged_over_directions_N_per_m": 0.6, "outer_atoms_move_out_from_slab_middle_A": [{"La": -0.13}, {"La": 0.0}]}, "structure": {"cell": {"a": 11.303, "b": 3.997, "c": 7.497, "beta": 126.32}, "sites": [["La", "4i", 0.4217, 0, 0.6953], ["W", "4i", 0.2053, 0, 0.0752], ["Si", "4i", 0.1382, 0, 0.6827], ["C", "2a", 0, 0, 0]], "relaxed_in": "r²SCAN", "starting_structure": "a calculated one from the Alexandria database", "slab": {"atoms": 42, "thickness_A": 13.7, "surface_cell": {"a": 4.0, "b": 14.99, "gamma": 90.0}}}, "ground_state": {"method": "r²SCAN", "program": "dft", "energy_above_hull_meV_per_atom": 12, "magnetic_order": "none"}, "notes_on_the_results": {"notes": ["Another cut of this face gives 1.93 J/m², as the mean of its two sides.", "Another cut of this face gives 1.87 J/m²."]}, "run_times": {"this_property": ["The learned potential PET-OMat, first guess at the structure, which DFT may not use (7 atoms): 7 s on 4 vCPUs (AMD EPYC).", "The learned potential PET-OMat, screening and relaxations of candidate slabs, 3 runs (at most 112 atoms): from 40 s (1 face) to 1.8 min (14 faces) on 16 vCPUs, summing to 3.2 min.", "r²SCAN relaxation in a fixed cell, 6 runs (cell with vacuum): from 33 s (21 atoms, 50 k-points, 7 steps) to 2.1 min (42 atoms, 25 k-points, 6 steps) on 16 vCPUs, summing to 8.2 min.", "r²SCAN single point, 12 runs: from 29 s (14 atoms, 840 k-points) to 1.9 min (42 atoms, 63 k-points, cell with vacuum) on 16 vCPUs, summing to 13 min.", "Together these used 6.4 vCPU-hours.", "These runs were for 6 cuts of its faces together."]}}